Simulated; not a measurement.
{"formula": "SrGa2Al3", "space_group": "C2/m", "property": "Bader charges", "method": {"name": "r²SCAN, with Bader's analysis of the density", "program": "our DFT code", "known_error": "In our tests on over 100 crystals, our DFT code's and VASP's mean charges of an element differed by 0.01 e in the median, and by about 0.3 e at most, in perchlorates, where our DFT code's match a calculation with all the electrons."}, "notes": ["Sites are numbered by element in the order of the structure's list, and are given only where an element's atoms differ by 0.05 e or more.", "A Bader charge is not an oxidation state: in a salt it's usually smaller, and in an alloy it also counts how the atoms share the space.", "Our own script averages the atoms' charges, and gives any maximum of the density on a bond between two like atoms of a non-metal or metalloid to those atoms.", "Electrons between the atoms, as in an electride, count as an atom's unless the density has a maximum there."], "structure": {"cell": {"a": 16.345, "b": 4.238, "c": 7.985, "beta": 115.84}, "sites": [["Sr", "4i", 0.1497, 0, 0.0609], ["Ga", "4i", 0.1959, 0, 0.6877], ["Ga", "4i", 0.4811, 0, 0.8302], ["Al", "4i", 0.0425, 0, 0.3831], ["Al", "4i", 0.3166, 0, 0.5503], ["Al", "4i", 0.4167, 0, 0.3411]], "relaxed_in": "r²SCAN", "starting_structure": "a calculated one from the Alexandria database"}, "values": {"mean_charges_e": {"Sr": 1.36, "Ga": -1.57, "Al": 0.6}, "charges_of_unlike_sites_e": {"Al1": 0.7, "Al2": 0.65, "Al3": 0.44}, "mean_basin_volumes_Å3": {"Sr": 20.1, "Ga": 29.0, "Al": 15.5}}, "ground_state": {"method": "r²SCAN", "program": "our DFT code", "energy_above_hull_meV_per_atom": 77, "magnetic_order": "none"}, "run_times": {"this_property": ["Our DFT code, r²SCAN single point with Bader charges (12 atoms, 384 k-points): 18 s on 16 vCPUs (AMD EPYC)."]}}